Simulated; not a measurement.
{"material": "amorphous Si₃₁Se₆₄Te₅", "family": "infrared chalcogenide glasses", "design": {"base": "Se", "second": "Te", "second_percent": 5, "third": "Si", "third_percent": 31, "fourth": null, "fourth_percent": 0}, "nominal_atomic_percent": {"Se": 64.0, "Si": 31.0, "Te": 5.0}, "method": "One cell of this glass, which learned potentials quenched from the melt and DFT then relaxed. One cell's values scatter about the glass's. The melts were cooled under a load, which was chosen to bring six trial glasses near their measured densities. So fast a quench leaves more disorder than a real glass has, and the composition may really crystallise or unmix. VASP then calculated the cells in r²SCAN+rVV10 at one k-point, without spin. A cell counts as relaxed if no force is over 0.15 eV/Å. A learned potential proposes how the ions follow a strain or a field, and directions in which it slides are pinned. That can leave one cell's modulus a fifth too high. The moduli are Voigt's averages, an upper bound. Neighbours are counted within 0.4 Å of the sum of their covalent radii but not across four-membered rings, and their means are over the atoms. The mean bond length averages each kind of bond's median. The formation energy is from the elements' crystals and molecules, whose runs had their own cutoff and k-meshes, with no correction. The electrons' responses are plain r²SCAN's. The spectrum is of independent electrons on a finer mesh, with the empty bands raised by HSE06's shift. Tauc's line is fitted where α is 100,000 to 400,000 per cm. The index is at 1550 nm, from that spectrum alone. The index leaves out the defects' absorption, below the Tauc gap or under 0.25 eV in r²SCAN. A nearly gapless cell's index can be a fifth from the others'.", "check_against_measurements": {"summary": "Against measurements on chalcogenide films and glasses, this method's mean error, and its root-mean-square error in a change, were: density 3% low and 4% (32 cases, and 1 with no value); Young's modulus 14% low and 20% (32 cases); index 7% high and 11% (18 cases); dielectric constant κ 4% high and 24% (8 cases, and 2 with no value); Tauc gap 22% low and 29% (27 cases). Over amorphous materials of all sorts, they were 1% high and 2% for 50 bond lengths, and 1% high and 13% for 53 coordination numbers. Between like materials the Tauc gap did no better than predicting no change. There were too few cases to judge dielectric constant κ. No formation energy or thermal conductivity was compared.", "properties": {"density": {"bar": "met", "least_change_taken_as_resolved": "10%"}, "Young's modulus": {"bar": "missed, with an error in a change of 20%, against a bar of 13% and 44% for predicting no change", "least_change_taken_as_resolved": "22%"}, "refractive index": {"bar": "missed, with an error in a change of 11%, against a bar of 3.5% and 22% for predicting no change", "least_change_taken_as_resolved": "13%"}, "mean bond length": {"bar": "missed, with an error in a change of 2.7% among films, against a bar of 2% and 22% for predicting no change", "least_change_taken_as_resolved": "4%"}, "mean coordination number": {"bar": "missed, with an error in a change of 13% (15% among films), against a bar of 10% and 69% for predicting no change", "least_change_taken_as_resolved": "17%"}}, "failed": {"Tauc gap, between like materials": "an error in a change of 29%, against a bar of 9% and 24% for predicting no change"}}, "atoms_in_the_cell": {"Se": 64, "Si": 31, "Te": 5}, "density_g_per_cm3": 3.297, "youngs_modulus_gpa": 10.446, "mean_coordination": 2.62, "mean_bond_length_angstrom": 2.311, "formation_energy_ev_per_atom": -0.363, "static_dielectric_constant": 5.429, "refractive_index": 2.09, "tauc_gap_ev": 2.409, "bulk_modulus_gpa": 8.496, "shear_modulus_gpa": 4.033, "electronic_dielectric_constant": 4.372, "hse06_gap_between_levels_at_gamma_ev": 2.516, "failures": [], "structure_from_the_learned_potential": {"cubic_cell_side_angstrom": 14.745, "positions_angstrom": {"Se": [[12.837, 13.886, 14.49], [9.611, 11.262, 7.971], [7.766, 9.305, 14.308], [0.506, 12.914, 6.272], [5.394, 4.876, 9.449], [14.443, 5.61, 5.686], [6.826, 0.466, 11.967], [2.294, 6.539, 3.418], [11.128, 12.91, 11.755], [1.495, 1.329, 10.622], [9.762, 6.143, 0.177], [4.552, 3.147, 13.124], [9.362, 14.619, 9.478], [1.914, 13.789, 7.984], [8.804, 6.408, 6.302], [10.855, 2.332, 0.763], [14.474, 8.031, 1.401], [0.206, 12.906, 11.475], [1.337, 2.089, 5.39], [8.208, 8.252, 3.099], [0.016, 7.377, 9.768], [10.77, 9.522, 5.536], [0.571, 0.17, 2.375], [10.011, 7.706, 11.861], [0.796, 11.627, 1.119], [5.632, 5.31, 4.278], [3.493, 12.951, 3.569], [3.505, 7.47, 11.504], [12.261, 12.387, 2.847], [11.709, 9.451, 14.686], [11.177, 7.973, 8.776], [7.02, 9.706, 6.087], [8.908, 14.586, 5.696], [0.112, 8.998, 6.43], [10.019, 0.51, 2.021], [1.967, 4.538, 10.552], [7.183, 3.358, 1.161], [7.097, 2.218, 7.584], [12.544, 2.759, 4.839], [2.076, 10.21, 9.504], [5.451, 0.289, 0.821], [13.057, 10.615, 9.446], [8.776, 3.373, 4.346], [8.984, 5.047, 9.574], [7.763, 11.532, 11.244], [4.462, 11.382, 0.199], [3.065, 7.015, 7.657], [11.298, 6.006, 3.498], [3.459, 3.275, 1.959], [4.961, 6.18, 0.692], [6.958, 11.917, 3.07], [9.293, 12.37, 0.244], [13.031, 14.435, 8.978], [13.987, 3.06, 8.337], [3.429, 14.247, 12.782], [5.776, 1.536, 4.168], [4.561, 9.32, 3.19], [1.658, 5.78, 14.307], [14.319, 4.224, 2.084], [6.707, 6.123, 12.567], [6.438, 13.177, 8.194], [13.087, 6.232, 13.072], [0.686, 9.349, 12.957], [7.387, 8.202, 9.432]], "Si": [[9.109, 7.047, 8.455], [6.698, 9.782, 3.844], [11.268, 7.412, 13.736], [7.919, 0.127, 7.749], [0.083, 7.391, 13.986], [3.445, 6.069, 9.706], [3.816, 13.579, 0.168], [2.123, 13.363, 1.774], [0.859, 6.054, 1.69], [4.834, 11.45, 2.445], [9.775, 10.393, 13.904], [12.938, 12.648, 10.417], [8.76, 8.462, 5.3], [14.345, 3.365, 6.118], [1.348, 8.437, 8.242], [1.444, 2.95, 9.004], [13.168, 4.804, 3.992], [8.317, 12.581, 9.33], [10.843, 10.128, 9.52], [7.108, 6.112, 10.299], [7.663, 1.713, 5.425], [5.072, 3.908, 0.458], [13.985, 13.213, 1.591], [4.056, 5.37, 2.641], [8.449, 7.304, 13.439], [0.453, 14.292, 9.663], [11.109, 13.425, 1.138], [9.958, 10.919, 11.607], [1.532, 8.566, 10.993], [5.127, 0.925, 13.394], [6.708, 3.475, 3.394]], "Te": [[1.627, 10.822, 5.444], [3.056, 2.967, 7.07], [12.049, 8.444, 3.605], [10.599, 1.815, 13.045], [8.098, 2.663, 12.374]]}}, "structure_relaxed_by_dft": {"cubic_cell_side_angstrom": 14.897, "positions_angstrom": {"Se": [[12.926, 14.235, 14.666], [9.756, 11.392, 8.128], [7.861, 9.438, 14.435], [0.443, 12.904, 6.333], [5.403, 4.98, 9.599], [14.748, 5.512, 5.726], [6.984, 0.563, 12.179], [2.359, 6.752, 3.367], [11.296, 13.007, 11.89], [1.539, 1.197, 10.664], [9.772, 6.241, 0.203], [4.614, 3.171, 13.337], [9.466, 14.786, 9.563], [1.88, 13.83, 7.989], [8.788, 6.675, 6.329], [10.875, 2.33, 0.929], [14.604, 8.18, 1.412], [0.251, 12.927, 11.557], [1.561, 2.029, 5.388], [8.496, 8.593, 3.123], [14.823, 7.318, 9.86], [11.154, 9.497, 5.635], [0.595, 0.152, 2.39], [10.123, 7.748, 12.008], [0.777, 11.852, 0.946], [5.695, 5.483, 4.254], [3.444, 13.004, 3.571], [3.369, 7.442, 11.625], [12.418, 12.549, 2.786], [11.793, 9.514, 14.859], [11.183, 8.062, 8.882], [7.338, 10.127, 6.085], [8.868, 14.805, 5.762], [0.056, 8.936, 6.474], [9.897, 0.431, 1.921], [1.98, 4.436, 10.604], [7.232, 3.401, 1.231], [7.085, 2.204, 7.745], [12.904, 2.634, 4.767], [1.95, 10.173, 9.56], [5.513, 0.319, 0.885], [13.17, 10.605, 9.657], [8.761, 3.483, 4.517], [8.929, 5.198, 9.608], [7.89, 11.713, 11.399], [4.507, 11.545, 0.219], [3.004, 6.984, 7.747], [11.495, 5.904, 3.688], [3.495, 3.376, 2.024], [4.997, 6.235, 0.656], [6.998, 12.19, 3.028], [9.44, 12.489, 0.187], [13.196, 14.433, 9.079], [14.247, 2.871, 8.287], [3.576, 14.419, 12.944], [5.747, 1.683, 4.278], [4.793, 9.455, 3.251], [1.674, 5.959, 14.455], [14.553, 4.344, 2.07], [6.737, 6.271, 12.676], [6.547, 13.293, 8.339], [13.17, 6.258, 13.353], [0.573, 9.412, 13.009], [7.385, 8.378, 9.521]], "Si": [[9.094, 7.211, 8.512], [6.915, 10.065, 3.861], [11.331, 7.463, 13.92], [7.975, 0.131, 7.867], [0.025, 7.502, 14.148], [3.387, 6.058, 9.805], [3.887, 13.76, 0.198], [2.144, 13.505, 1.739], [0.88, 6.218, 1.692], [4.884, 11.59, 2.464], [9.893, 10.483, 14.033], [13.103, 12.677, 10.558], [9.008, 8.743, 5.345], [14.672, 3.251, 6.088], [1.255, 8.375, 8.312], [1.508, 2.827, 9.052], [13.434, 4.758, 4.035], [8.443, 12.729, 9.462], [10.934, 10.206, 9.68], [7.094, 6.294, 10.397], [7.634, 1.797, 5.557], [5.125, 3.954, 0.509], [14.123, 13.416, 1.524], [4.09, 5.496, 2.634], [8.512, 7.417, 13.569], [0.478, 14.309, 9.729], [11.213, 13.597, 1.121], [10.069, 11.038, 11.746], [1.414, 8.548, 11.075], [5.252, 0.962, 13.595], [6.738, 3.582, 3.465]], "Te": [[1.525, 10.803, 5.501], [3.168, 2.907, 7.163], [12.165, 8.369, 3.586], [10.706, 1.989, 13.314], [8.239, 2.781, 12.524]]}}, "run_times": ["melt and quench on a learned NEP in LAMMPS, and an anneal on PET-MAD-S 1.6, 6 runs (100 atoms): 884 to 1,286 s each on 4 vCPUs (AMD EPYC, Intel Xeon).", "r²SCAN+rVV10 relaxation in VASP, 6 runs (100 atoms): 302 to 1,863 s each on 16 vCPUs (AMD EPYC, Intel Xeon).", "r²SCAN response to a field in VASP, 4 runs (100 atoms): 955 to 6,604 s each on 16 vCPUs (AMD EPYC, Intel Xeon).", "r²SCAN+rVV10 force constants in VASP, 4 runs (100 atoms): 503 to 4,908 s each on 16 vCPUs (AMD EPYC, Intel Xeon).", "r²SCAN+rVV10 elastic constants in VASP, 6 runs (100 atoms): 736 to 1,434 s each on 16 vCPUs (AMD EPYC, Intel Xeon).", "HSE06 levels in VASP, 4 runs (100 atoms): 136 to 361 s each on 16 vCPUs (AMD EPYC, Intel Xeon).", "r²SCAN optical spectrum in VASP, 4 runs (100 atoms): 470 to 943 s each on 16 vCPUs (AMD EPYC, Intel Xeon)."]}